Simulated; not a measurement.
{"formula": "Ca6Mg5Al2Si11O36", "space_group": "P1", "property": "Bader charges", "method": {"name": "r²SCAN, with Bader's analysis of the density", "program": "our DFT code", "known_error": "In our tests on over 100 crystals, our DFT code's and VASP's mean charges of an element differed by 0.01 e in the median, and by about 0.3 e at most, in perchlorates, where our DFT code's match a calculation with all the electrons."}, "notes": ["A Bader charge is not an oxidation state: in a salt it's usually smaller, and in an alloy it also counts how the atoms share the space.", "Our own script averages the atoms' charges, and gives any maximum of the density on a bond between two like atoms of a non-metal or metalloid to those atoms.", "The remaining notes are on the crystal's structure and ground state.", "The gap in r²SCAN is typically 20 to 30% too narrow, by our tests."], "structure": {"cell": {"a": 6.576, "b": 6.573, "c": 15.815, "alpha": 78.02, "beta": 78.24, "gamma": 84.58}, "sites": [["Ca", "1a", 0, 0, 0], ["Ca", "1a", 0.0065, 0.997, 0.6689], ["Ca", "1a", 0.6032, 0.3919, 0.5008], ["Ca", "1a", 0.6076, 0.39, 0.8351], ["Ca", "1a", 0.6089, 0.4003, 0.1651], ["Ca", "1a", 1.0034, 0.9996, 0.3335], ["Mg", "1a", 0.2135, 0.7877, 0.5003], ["Mg", "1a", 0.2137, 0.7908, 0.1664], ["Mg", "1a", 0.3958, 0.6062, 0.3334], ["Mg", "1a", 0.3984, 0.61, 0.9982], ["Mg", "1a", 0.3992, 0.6022, 0.6668], ["Al", "1a", 0.2228, 0.7878, 0.8329], ["Al", "1a", 0.6969, 0.8846, 0.8427], ["Si", "1a", 0.1117, 0.3157, 0.4943], ["Si", "1a", 0.1134, 0.3211, 0.1601], ["Si", "1a", 0.1172, 0.3125, 0.826], ["Si", "1a", 0.4985, 0.0779, 0.3399], ["Si", "1a", 0.4992, 0.0807, 0.0081], ["Si", "1a", 0.5047, 0.0759, 0.6759], ["Si", "1a", 0.684, 0.8888, 0.5067], ["Si", "1a", 0.6845, 0.8933, 0.1742], ["Si", "1a", 0.9245, 0.5046, 0.3275], ["Si", "1a", 0.927, 0.503, 0.6606], ["Si", "1a", 0.931, 0.5064, 0.9903], ["O", "1a", 0.1007, 0.671, 0.2974], ["O", "1a", 0.1042, 0.6686, 0.6311], ["O", "1a", 0.1081, 0.6751, 0.9569], ["O", "1a", 0.1911, 0.0862, 0.1901], ["O", "1a", 0.1955, 0.0828, 0.5248], ["O", "1a", 0.2011, 0.0752, 0.8541], ["O", "1a", 0.277, 0.4931, 0.464], ["O", "1a", 0.2771, 0.4969, 0.7992], ["O", "1a", 0.2797, 0.4974, 0.1301], ["O", "1a", 0.3325, 0.9013, 0.3694], ["O", "1a", 0.333, 0.9025, 0.0365], ["O", "1a", 0.3383, 0.8936, 0.7108], ["O", "1a", 0.4084, 0.312, 0.9775], ["O", "1a", 0.409, 0.3052, 0.6452], ["O", "1a", 0.417, 0.3111, 0.3082], ["O", "1a", 0.4866, 0.725, 0.8668], ["O", "1a", 0.5083, 0.7217, 0.5367], ["O", "1a", 0.5086, 0.7265, 0.2029], ["O", "1a", 0.6311, 0.0761, 0.0891], ["O", "1a", 0.6362, 0.0666, 0.4184], ["O", "1a", 0.6547, 0.0721, 0.7466], ["O", "1a", 0.6686, 0.0286, 0.5843], ["O", "1a", 0.6784, 0.0279, 0.2531], ["O", "1a", 0.683, 0.0357, 0.9249], ["O", "1a", 0.6911, 0.5853, 0.358], ["O", "1a", 0.6941, 0.5846, 0.6916], ["O", "1a", 0.6975, 0.5906, 0.017], ["O", "1a", 0.9162, 0.809, 0.1414], ["O", "1a", 0.9176, 0.8077, 0.4767], ["O", "1a", 0.9367, 0.3675, 0.2486], ["O", "1a", 0.9363, 0.3642, 0.5825], ["O", "1a", 0.9474, 0.3571, 0.9158], ["O", "1a", 0.9552, 0.8034, 0.8108], ["O", "1a", 0.9728, 0.3268, 0.4158], ["O", "1a", 0.9738, 0.3387, 0.0814], ["O", "1a", 0.9772, 0.3268, 0.749]], "relaxed_in": "r²SCAN", "starting_structure": "a calculated one from the Materials Project"}, "values": {"mean_charges_e": {"Ca": 1.63, "Mg": 1.77, "Al": 2.58, "Si": 3.32, "O": -1.68}, "mean_basin_volumes_Å3": {"Ca": 11.5, "Mg": 4.5, "Al": 3.4, "Si": 2.8, "O": 14.6}}, "ground_state": {"method": "r²SCAN", "program": "our DFT code", "energy_above_hull_meV_per_atom": 5, "magnetic_order": "none"}, "run_times": {"this_property": ["Our DFT code, r²SCAN single point with Bader charges (60 atoms, 60 k-points): 71 s on 16 vCPUs (AMD EPYC)."]}}